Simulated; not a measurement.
{"formula": "CoO2", "space_group": "Pnnm", "property": "band gap", "method": {"name": "HSE06, without phonons or spin–orbit coupling", "program": "dft", "known_error": "We have no test on such magnets, and in our tests on 44 magnetic insulators of 3d metals HSE06 missed the measured gap by 0.7 eV on average."}, "notes": ["If this gap lies between the filled and the empty d levels of Co, HSE06 may overstate it, since in pyrite it sets such levels over 1 eV farther apart than GW does (Zhang and Jiang, 2021, Front. Chem. 9, 747972).", "Coordinates of k are in the reciprocal axes of the conventional cell.", "The remaining notes are on the crystal's structure and ground state.", "r²SCAN+U can choose the wrong magnetic order, or give one to a crystal that really has none."], "caution": "The crystal's structure or ground state is in some doubt; see the notes after the results.", "structure": {"cell": {"a": 3.951, "b": 4.491, "c": 2.824}, "sites": [["Co", "2a", 0, 0, 0], ["O", "4g", 0.241, 0.3546, 0]], "relaxed_in": "r²SCAN+U (U = 2.3 eV on Co)", "starting_structure": "a calculated one from the Open Quantum Materials Database"}, "values": {"band_gap_eV": 0.62, "gap_type": "direct", "valence_top_at": "Γ", "conduction_bottom_at": "Γ", "least_direct_gap_eV": 0.62, "sizes_of_the_largest_moments_within_atomic_spheres_μB": {"O": 0.4, "Co": 0.15}}, "ground_state": {"method": "r²SCAN+U", "program": "dft", "energy_above_hull_meV_per_atom": 128, "band_gap_eV": 0.0, "magnetic_order": "ferromagnetic"}, "notes_on_the_results": {"notes": ["Both edges belong to the minority spin.", "The conduction bands are as low at a point near k = (0, 0.1, 0), to within 0.01 eV.", "The structure was relaxed as a metal's, since r²SCAN+U leaves it no gap.", "The remaining notes are on the crystal's structure and ground state.", "The crystal's relaxation began in space group P4_2/mnm with 6 atoms in the primitive cell, and didn't keep that symmetry.", "The crystal comes out as a metal with its U, which suits insulators: a U favours moments, and an order of charges or orbitals that would open a gap can be missed."]}, "run_times": {"this_property": ["HSE06 single point with band energies, 3 runs (6 atoms, 350 k-points, spin-polarised): from 19 s (bands at 5 k-points) to 22 s (bands at 10 k-points) on 16 vCPUs (AMD EPYC), summing to 63 s.", "PBEsol+U single point, 6 runs (6 atoms, 54 k-points, spin-polarised): 4 to 6 s each on 4 vCPUs (Intel Xeon), summing to 30 s.", "PBEsol+U search for the lowest filling of the orbitals (6 atoms, 54 k-points, spin-polarised, light settings): 12 s on 4 vCPUs (Intel Xeon).", "Together these used 20 vCPU-minutes."]}}